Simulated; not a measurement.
{"formula": "Co3Ni2", "space_group": "P4/mmm", "property": "optical response and colour of a metal", "method": {"name": "r²SCAN", "program": "dft", "known_error": "In our tests on 21 metals, its reflectance near 633 nm missed the measured one by 4 percentage points in the median, but by 19 to 28 in copper, TiN and AuAl₂, and in an earlier test by 38 in VN."}, "notes": ["The spectrum is that of independent particles, without local fields or spin–orbit coupling. The free electrons' damping isn't calculated, but taken as 0.1 eV. The transitions between bands are smeared by 0.1 eV, and their lifetimes, which would smooth peaks and dips, are left out.", "A reflectance is a flat surface's at normal incidence, and the colour is that of its mirror reflection in daylight. They and ε are means over polarisations. The film is free-standing and has that mean ε, and the sunlight is AM1.5G. The sphere is far smaller than the wavelength, and a value for a range is a mean over photon energy.", "These are the figures of the magnetic order that is given, and can change much with that order. The plasma energy and colour can be far off if the moments are false.", "The lowest plasmon is taken as the first energy at which ε₁ rises through zero with an ε₂ under 2, or under 5 if that zero is sharp. The strongest peak of energy loss can lie far higher. Over 8 eV ε₁ often grazes zero, so the plasmon can be many eV wide, and another zero could have counted. Its energy hasn't been tested against measurement.", "The remaining notes are on the crystal's structure and ground state.", "r²SCAN puts the magnetic metals Cr, Fe and Co too low in energy beside many of their compounds, so one that has been made can seem unstable, most of all where that element is among its competing phases.", "r²SCAN can give a metal moments that are too large, or that the real one lacks, and can choose the wrong order."], "structure": {"cell": {"a": 2.445, "c": 17.845}, "sites": [["Co", "1a", 0, 0, 0], ["Co", "1d", 0.5, 0.5, 0.5], ["Co", "2g", 0, 0, 0.2006], ["Co", "2g", 0, 0, 0.401], ["Ni", "2h", 0.5, 0.5, 0.1004], ["Ni", "2h", 0.5, 0.5, 0.3008]], "relaxed_in": "r²SCAN", "starting_structure": "a guess, made by putting other elements into another crystal's structure, and relaxing or resizing it with learned potentials"}, "values": {"unscreened_plasma_energy_of_free_electrons_eV": 7.03, "least_unscreened_plasma_energy_over_polarisations_eV": 6.57, "polarisation_of_plasmon_and_onset": "none, as they are those of the mean ε", "lowest_plasmon_eV": 11.91, "interband_onset_eV": null, "reflectance_percent": {"450 nm": 63, "550 nm": 62, "633 nm": 65, "650 nm": 65}, "permittivity_at_633_nm": {"ε1": -9.7, "ε2": 23}, "interband_ε2": {"0.5 eV": 63, "0.75 eV": 47, "1 eV": 33, "1.25 eV": 27, "1.5 eV": 24, "2 eV": 22, "3 eV": 16, "5 eV": 4.0}, "plasmonic_quality_−ε1/ε2_at_633_nm": 0.42, "colour_CIELAB": {"L*": 83, "a*": 1, "b*": 0, "C*": 1}, "sunlight_absorbed_by_an_opaque_piece_percent": 29, "daylight_through_a_10_nm_film_percent": 19, "width_of_hyperbolic_range_eV": 0.0, "absorption_of_a_small_sphere_in_water_um2_per_um3": {"400 to 700 nm": 13, "700 to 1350 nm": 3.8}, "mean_interband_ε2_from_800_to_2500_nm": 37}, "ground_state": {"method": "r²SCAN", "program": "dft", "energy_above_hull_meV_per_atom": 20, "magnetic_order": "ferromagnetic"}, "notes_on_the_results": {"notes": ["The free electrons' plasma energy is 7.03 eV (7.2 across c and 6.6 along c). With the transitions between bands, the lowest plasmon lies at 11.91 eV, where the mean ε₁ rises through zero and ε₂, with the free electrons' part, is 1.8.", "Up to 8 eV, the mean ε₂ of the transitions between bands has a local peak of 6.0 at 6.9 eV. It is already over 1 at 0.3 eV, the lowest energy that is looked at, so no onset is given. A clear window, in which it stays under 1 just above the plasmon, is looked for only where the plasmon lies under 5 eV.", "The absorption of a small sphere of it in water has no strong, clear peak between 0.5 and 5 eV, but rises to 133 μm² per μm³ by 5 eV. The sphere's plasmon needs ε₁ near −3.5 and a small ε₂."]}, "run_times": {"this_property": ["r²SCAN single point with independent-particle optics (10 atoms, 784 k-points, 86 empty bands, spin-polarised): 61 min on 4 vCPUs (AMD EPYC)."]}}